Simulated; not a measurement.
{"formula": "Ti8GaGe2", "space_group": "C2/m", "property": "magnetic ground state among collinear orders", "method": {"name": "r²SCAN", "program": "dft", "known_error": "On metals with no moment on V to Ni or in an f shell in our tests, it told rightly whether a magnet has a net moment or is an antiferromagnet in 4 of 7, gave moments to 7 of 18 that have no magnetic order, and made weak magnets' moments several times too large. Its competing phases and elements may have used any of our builds. Put on one zero, their energies agreed within 0.13 meV per atom in nine of ten, but about one magnetic run in fifty ended in another state."}, "notes": ["The moments are spins alone, and a site's is that within a sphere whose radius is about 0.4 of its atom's shortest bond.", "A label such as Ti1 counts that element's sites, in the structure's order.", "r²SCAN can give a metal moments that are too large, or that the real one lacks, and can choose the wrong order."], "caution": "Some of these results are doubtful; see the notes after them.", "structure": {"cell": {"a": 14.525, "b": 4.006, "c": 6.839, "beta": 114.15}, "sites": [["Ti", "4i", 0.0885, 0, 0.4509], ["Ti", "4i", 0.1763, 0, 0.9166], ["Ti", "4i", 0.3401, 0, 0.7618], ["Ti", "4i", 0.4605, 0, 0.2404], ["Ga", "2a", 0, 0, 0], ["Ge", "4i", 0.2955, 0, 0.3334]], "relaxed_in": "r²SCAN", "starting_structure": "a calculated one from the Alexandria database"}, "values": {"magnetic_order": "antiferromagnetic", "kind_of_order_is_decided_in_this_method": true, "net_moment_μB_per_formula_unit": 0.0, "site_moments_μB": {"Ti1": [0.16, -0.16], "Ti2": [0.63, -0.63], "Ti3": [0.63, -0.63], "Ti4": [0.64, -0.64]}, "list_of_orders": [{"order": "spins opposed in none of the Ti2–Ti4 pairs at 2.71 Å, none of the Ti2–Ti2 pairs at 2.79 Å, all of the Ti3–Ti4 pairs at 2.86 Å and all of the Ti4–Ti4 pairs at 3.25 Å (0.6 μB on only 3/4 of the Ti)", "energy_meV_per_magnetic_atom": -5.2}, {"order": "spins opposed in half of the Ti2–Ti4 pairs at 2.71 Å, half of the Ti2–Ti2 pairs at 2.79 Å, all of the Ti3–Ti4 pairs at 2.86 Å and all of the Ti4–Ti4 pairs at 3.25 Å (0.5 μB on only 3/4 of the Ti)", "energy_meV_per_magnetic_atom": -2.8}, {"order": "spins opposed in none of the Ti2–Ti4 pairs at 2.71 Å, all of the Ti1–Ti4 pairs at 2.74 Å, none of the Ti2–Ti2 pairs at 2.79 Å, all of the Ti3–Ti4 pairs at 2.86 Å, none of the Ti1–Ti3 pairs at 2.88 Å and none of the Ti4–Ti4 pairs at 3.25 Å", "energy_meV_per_magnetic_atom": 0}, {"order": "spins opposed in all of the Ti2–Ti4 pairs at 2.71 Å, none of the Ti1–Ti4 pairs at 2.74 Å, none of the Ti2–Ti2 pairs at 2.79 Å, all of the Ti3–Ti4 pairs at 2.86 Å, all of the Ti1–Ti3 pairs at 2.88 Å and all of the Ti4–Ti4 pairs at 3.25 Å (0.4 μB on Ti)", "energy_meV_per_magnetic_atom": 15.7}]}, "ground_state": {"method": "r²SCAN", "program": "dft", "energy_above_hull_meV_per_atom": 76}, "notes_on_the_results": {"notes": ["By their coarse meshes of k-points, the list's energies can be several meV off.", "Spins are parallel out to 2.81 Å, and opposed in all of the Ti3–Ti4 pairs at 2.90 Å and in all of the Ti2–Ti3 pairs at 2.97 Å. That leaves out the Ti atoms with smaller moments.", "This is the lowest state found from 42 collinear starts. The list's distances and energies, per magnetic atom, are from rougher runs with fewer k-points, on the structure relaxed from parallel spins. The order that ends lowest has none of Ti2–Ti4 at 2.71 Å, none of Ti1–Ti4 at 2.74 Å, none of Ti2–Ti2 at 2.79 Å, all of Ti3–Ti4 at 2.86 Å, all of Ti1–Ti3 at 2.88 Å and all of Ti4–Ti4 at 3.25 Å opposed. With the two compared states relaxed and with the full k-points, this state lies 10.5 meV per magnetic atom below parallel spins. The list leaves out further states, from +0.9 up. The atoms that count as magnetic here are 3/4 of the Ti."]}}